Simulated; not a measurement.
{"formula": "Sr2LaMg", "space_group": "P4mm", "property": "Bader charges", "method": {"name": "r²SCAN, with Bader's analysis of the density", "program": "our DFT code", "known_error": "In our tests on over 100 crystals, our DFT code's and VASP's mean charges of an element differed by 0.01 e in the median, and by about 0.3 e at most, in perchlorates, where our DFT code's match a calculation with all the electrons."}, "notes": ["Sites are numbered by element in the order of the structure's list, and are given only where an element's atoms differ by 0.05 e or more.", "A Bader charge is not an oxidation state: in a salt it's usually smaller, and in an alloy it also counts how the atoms share the space.", "Our own script averages the atoms' charges, and gives any maximum of the density on a bond between two like atoms of a non-metal or metalloid to those atoms.", "Electrons between the atoms, as in an electride, count as an atom's unless the density has a maximum there.", "The remaining notes are on the crystal's structure and ground state.", "r²SCAN can give a metal moments that are too large, or that the real one lacks, and can choose the wrong order."], "values": {"mean_charges_e": {"Sr": 0.71, "La": -0.15, "Mg": -1.27}, "charges_of_unlike_sites_e": {"Sr1": 0.81, "Sr2": 0.61}, "mean_basin_volumes_Å3": {"Sr": 37.7, "La": 51.2, "Mg": 46.1}}, "structure": {"cell": {"a": 4.122, "c": 10.166}, "sites": [["Sr", "1a", 0, 0, 0], ["Sr", "1b", 0.5, 0.5, 0.3292], ["La", "1a", 0, 0, 0.6093], ["Mg", "1b", 0.5, 0.5, 0.7855]], "relaxed_in": "r²SCAN", "starting_structure": "a calculated one from the Alexandria database"}, "ground_state": {"method": "r²SCAN", "program": "our DFT code", "energy_above_hull_meV_per_atom": 62, "magnetic_order": "ferromagnetic"}, "run_times": {"this_property": ["Our DFT code, r²SCAN single point with Bader charges (4 atoms, 1,280 k-points, spin-polarised): 7.4 min on 4 vCPUs (AMD EPYC)."]}}